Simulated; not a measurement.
{"formula": "Sc3IrO6", "space_group": "R-3", "property": "Seebeck coefficient against doping and temperature", "of": {"carriers": "holes"}, "method": {"name": "Boltzmann equation at a constant relaxation time, on HSE06's bands with spin–orbit coupling, as our own script fitted them to its levels and r²SCAN's", "program": "The DFT code and BoltzTraP2 26.3.1", "known_error": "In our only tests with gaps over 1 eV in r²SCAN, on three oxides and TiCoSb, whose gaps reach 2.2 eV, it fell short of all 14 measured coefficients, typically by a third."}, "notes": ["BoltzTraP2 interpolated the bands from 120 k-points that symmetry leaves distinct, and misses further points near the edges by about 1 meV.", "Each mass is that of one parabolic band with as many holes and the same conductivity or Seebeck coefficient.", "The values without an axis are for grains of all orientations side by side.", "While one sign of carrier conducts, the coefficient depends on how the relaxation time changes with energy, and not on its length. The second set of values has scattering in proportion to the density of states, which in doped crystals missed measurements by more, nearly always falling short, and sometimes had the wrong sign.", "Doping only moves the Fermi level in the static crystal's bands, which is crude at 10²¹ per cm³. Phonon drag and polarons are left out, and whether the crystal can be so doped or so heated isn't calculated.", "The remaining notes are on the crystal's structure and ground state.", "In our tests on compounds of Rh, Ir, Pd, Pt or Au with oxygen or a halogen, the gap in r²SCAN was typically 30 to 50% narrower than HSE06's, which may itself be too wide.", "With spin–orbit coupling a gap in r²SCAN is usually too narrow, so it needn't be nearer the real one than the gap without."], "caution": "Some of these results are doubtful; see the notes after them.", "structure": {"cell": {"a": 8.851, "c": 10.367}, "sites": [["Sc", "18f", 0.0425, 0.2665, 0.2057], ["Ir", "3a", 0, 0, 0], ["Ir", "3b", 0, 0, 0.5], ["O", "18f", 0.0212, 0.2148, 0.4011], ["O", "18f", 0.0275, 0.1861, 0.8694]], "relaxed_in": "r²SCAN", "starting_structure": "a calculated one from the Alexandria database"}, "values": {"net_doping_per_cm3": [1e+18, 1e+19, 1e+20, 1e+21], "seebeck_coefficient_microvolt_per_K": {"300 K": [793, 594, 396, 195], "600 K": [820, 622, 423, 221], "900 K": [829, 630, 431, 229]}, "seebeck_coefficient_with_scattering_by_density_of_states_microvolt_per_K": {"300 K": [762, 564, 366, 169], "600 K": [808, 609, 410, 209], "900 K": [822, 624, 425, 223]}, "seebeck_coefficient_by_axis_microvolt_per_K": {"a": {"300 K": [791, 592, 394, 194], "600 K": [822, 624, 425, 223], "900 K": [831, 632, 434, 231]}, "c": {"300 K": [795, 597, 398, 196], "600 K": [817, 619, 420, 217], "900 K": [825, 627, 428, 225]}}, "conductivity_over_relaxation_time_1e18_per_ohm_m_s": {"300 K": [0.0012, 0.012, 0.12, 1.0], "600 K": [0.00058, 0.0058, 0.057, 0.53], "900 K": [0.00038, 0.0038, 0.037, 0.35]}, "conductivity_over_relaxation_time_by_axis_1e18_per_ohm_m_s": {"a": {"300 K": [0.0011, 0.011, 0.1, 0.93], "600 K": [0.00052, 0.0052, 0.052, 0.48], "900 K": [0.00034, 0.0034, 0.034, 0.32]}, "c": {"300 K": [0.0014, 0.014, 0.14, 1.3], "600 K": [0.00069, 0.0068, 0.068, 0.63], "900 K": [0.00044, 0.0044, 0.044, 0.41]}}, "fermi_level_below_the_valence_band_top_eV": {"300 K": [-0.2, -0.14, -0.08, -0.02], "600 K": [-0.44, -0.33, -0.21, -0.08], "900 K": [-0.69, -0.51, -0.34, -0.15]}, "conductivity_mass_in_electron_masses": {"300 K": [24, 24, 24, 27], "600 K": [49, 49, 49, 53], "900 K": [75, 75, 75, 81]}, "seebeck_mass_in_electron_masses": {"300 K": [10, 10, 10, 9.2], "600 K": [6.3, 6.3, 6.2, 5.7], "900 K": [4.5, 4.5, 4.4, 4.1]}, "highest_power_factor_over_relaxation_time_1e10_W_per_m_K2_s": {"300 K": 4.0, "600 K": 2.6, "900 K": 1.8}, "doping_at_that_power_factor_per_cm3": {"300 K": 1e+21, "600 K": 1e+21, "900 K": 1e+21}, "seebeck_coefficient_at_that_power_factor_microvolt_per_K": {"300 K": 198, "600 K": 221, "900 K": 229}, "gap_of_these_bands_eV": 3.69}, "ground_state": {"method": "r²SCAN", "program": "dft", "energy_above_hull_meV_per_atom": 74, "magnetic_order": "none"}, "notes_on_the_results": {"notes": ["The holes are so heavy that they may hop rather than move in bands, which the calculation assumes.", "The bands are r²SCAN's, corrected by a fit to HSE06's own levels at 36 k-points. Near the edges the fit misses a point that is left out of it by about 2 meV, on average.", "The bands have a gap of 3.69 eV, against a gap of 2.35 eV in r²SCAN with spin–orbit coupling.", "Within 0.3 eV of their top, the valence bands have maxima at the zone-boundary point k = (0.5, 0.5, 0) (3 valleys) and at the zone-boundary point k = (0.5, 0, 0.5) (3 valleys, 0.06 eV lower). Here k is in the reciprocal axes of the conventional cell. Valleys with a barrier of under 15 meV between them count as one.", "The highest power factor is sought among the dopings of 10¹⁷ to 10²¹ per cm³ that give the coefficient the carriers' own sign, and leave the Fermi level within 0.5 eV of the gap. At 600 and 900 K it is still rising at one of those limits."]}, "run_times": {"this_property": ["r²SCAN+SOC single point with band energies, 5 runs (20 atoms, 54 k-points): from 12 s (bands at 6 k-points) to 28 s (bands at 59 k-points) on 16 vCPUs (AMD EPYC), summing to 97 s.", "Gaussian-process model of a hybrid's correction to the bands, 3 runs: 1 to 2 s each on 4 vCPUs (AMD EPYC), summing to 5 s.", "HSE06+SOC single point with band energies, 4 runs (20 atoms, 3×3×3 k-mesh, light settings): from 93 s (bands at 6 k-points) to 2.0 min (bands at 9 k-points) on 32 vCPUs (AMD EPYC), summing to 7.0 min.", "BoltzTraP2, band interpolation and Boltzmann transport (20 atoms, 14 bands, 120 irreducible k-points): 6 s on 4 vCPUs (AMD EPYC).", "BoltzTraP2, band interpolation and search for valleys (20 atoms, 14 bands, 120 irreducible k-points): 3 s on 4 vCPUs (AMD EPYC).", "Together these used 4.2 vCPU-hours."]}}